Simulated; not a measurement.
{"material": "amorphous Al₂O₃", "defect": "S in place of O", "method": "These results are calculated by density functional theory, in the hybrid HSE06 unless a key names another functional. The film is modelled by 6 periodic cells, with no surface, which were chosen from 8 for a low energy and a wide gap. First the learned potential PET-MAD-S 1.6 quenched them from the melt at about 60 K/ps, with springs to keep hot anions from pairing. r²SCAN then aged each by keeping whichever of over 100 local disturbances lowered it, and r²SCAN+rVV10 relaxed it to zero stress. Plain r²SCAN then relaxed its atoms once more. Each site is a random O atom of a cell. The film only relaxes about the defect, and isn't melted or annealed with it, so an impurity that was there during growth may be bonded otherwise. Our plane-wave PAW DFT code relaxed each charge at fixed volume and spin, first in r²SCAN (500 eV) from distorted starts and from the neighbouring charges' structures, and then in HSE06 (450 eV) from the best of those, at the k-point (¼, ¼, ¼), with Γ too for the band edges. Spin–orbit coupling and zero-point motion are left out. Charged cells have Kumagai and Oba's correction, and vertical levels that of Gake et al., both in our own code, with the film's dielectric constants from perturbation theory in r²SCAN, at Γ in one to three of its cells.", "known_error": "In our tests, mostly on vacancies, H and main-group guests in oxides and nitrides, a site's thermodynamic level in HSE06 moved by 0.05 eV in VASP at the same structures (root mean square), by 0.2 in a cell four times as large, and by 0.2 with 60% more starts, which moved a mean of six sites by 0.1. Most hardly moved, and a few by 1 eV or more. Those starts moved HSE06's vertical levels by 0.4 eV, and formation energies in both HSE06 and r²SCAN by 0.2, apart from two sites in Si₃N₄. Where we compared them, HSE06's gaps of such cells lay from about 1.5 eV under measured ones (SiO₂ and AlN) to about 1 over (Nb₂O₅), so whether a level near an edge is in a real film's gap isn't settled.", "check_against_measurements": "In HSE06, eleven vertical levels in amorphous oxides were 0.9 eV from measured absorption, photoemission and detrapping energies (root mean square), which misses our bar of 0.6, though an absorption also has the attraction that these leave out. The error in a change was 1.2 eV, against 2.1 for predicting none. HSE06's thermodynamic levels in two silicate glasses failed against redox potentials in melts: under 80% of pairs were in order, and changes were worse than predicting none. A melt compensates each charge and these cells don't, and the errors follow the defect's charge, by about 1 eV for each unit.", "definitions": "A level is the Fermi level at which two relaxed charges are equal in energy, whatever barrier lies between them. A vertical level keeps the atoms of its first charge, and has no attraction between electron and hole. Each method's edges are its own highest filled and lowest empty levels of the same cell with nothing added. They can be tail states, and they and the film's own traps can lie on the miscoordinated atoms that a fast quench leaves. U is the level at which a charge gains an electron less that at which it loses one. It is given only at sites where every carrier is on or beside the defect, so its mean needn't be the difference of the mean levels. A carrier counts as spread if under about half of it lies in a sphere of 15 atoms' volume. So small a cell can't hold a shallow, hydrogen-like state. A state with no unpaired electron is spin-restricted. Each method has its own state of each charge, which is the lowest that it found, except that one with a spread carrier has to be 0.7 eV lower to count, and one with a carrier trapped elsewhere 0.5 eV. Charges that weren't tried can be lower, as the film itself can trap further carriers. A bond is any contact within 0.45 Å of the covalent radii's sum that no third atom bridges at over 80°. Formation energies have the Fermi level at the method's own valence edge, and exchange atoms with orthorhombic S₈ and O₂ molecules. They leave out what the glass itself gained, where undoing the defect shows a gain. An atom's spin or share is that in its Voronoi cell.", "charges_tried": ["+2", "+1", "0", "−1"], "site": "4 of 6", "place_angstrom": [4.82, 5.53, 5.99], "bonds_of_the_O_that_was_there_in_r2scan": "Al at 1.70, Al at 1.70 Å", "the_host_cells_atoms_by_number_of_bonds_in_r2scan": {"Al": {"4": 21, "5": 19, "6": 4}, "O": {"2": 3, "3": 55, "4": 8}}, "structure_before_relaxing_made_from_the_r2scan_host": {"lattice_angstrom": [[10.424, -0.027, -0.093], [-0.027, 10.313, 0.183], [-0.093, 0.183, 10.787]], "positions_angstrom": {"Al1": [9.85, 7.89, 7.23], "Al2": [8.38, 10.27, 3.46], "Al3": [8.18, 6.14, 5.24], "Al4": [0.93, 5.05, 7.98], "Al5": [5.69, 5.9, 3.45], "Al6": [1.79, 2.8, 6.66], "Al7": [2.08, 7.62, 9.2], "Al8": [0.08, 8.21, 1.06], "Al9": [9.79, 3.28, 1.02], "Al10": [8.71, 2.98, 4.95], "Al11": [10.12, 2.55, 9.22], "Al12": [8.47, 6.77, 2.45], "Al13": [10.08, 0.54, 0.66], "Al14": [3.24, 4.98, 10.33], "Al15": [7.33, 9.26, 1.21], "Al16": [2.07, 2.69, 1.3], "Al17": [3.7, 8.1, 3.71], "Al18": [0.57, 10.31, 8.27], "Al19": [4.55, 8.71, 7.82], "Al20": [1.11, 3.77, 4.0], "Al21": [7.0, 4.53, 1.14], "Al22": [7.27, 2.22, 7.83], "Al23": [0.56, 6.94, 4.16], "Al24": [3.09, 0.66, 7.78], "Al25": [1.94, 8.87, 6.0], "Al26": [5.42, 0.74, 9.89], "Al27": [2.8, 9.81, 0.2], "Al28": [8.32, 0.25, 6.35], "Al29": [4.83, 7.76, 10.85], "Al30": [5.78, 5.76, 9.36], "Al31": [1.36, 9.85, 2.83], "Al32": [8.49, 5.01, 8.98], "Al33": [4.83, 2.98, 2.82], "Al34": [5.96, 4.3, 5.68], "Al35": [7.58, 2.14, 2.01], "Al36": [8.29, 9.9, 9.42], "Al37": [4.92, 10.07, 2.38], "Al38": [0.58, 5.84, 0.12], "Al39": [6.44, 8.54, 5.09], "Al40": [7.16, 7.53, 7.83], "Al41": [3.32, 6.19, 6.44], "Al42": [2.79, 5.4, 2.52], "Al43": [4.75, 3.17, 8.2], "Al44": [2.83, 1.24, 3.98], "O45": [5.56, 4.17, 3.92], "O46": [1.97, 10.01, 4.57], "O47": [4.52, 1.31, 3.33], "O48": [7.72, 4.46, 5.35], "O49": [6.88, 5.97, 2.14], "O50": [10.33, 3.52, 5.09], "O51": [4.58, 10.24, 8.76], "O52": [5.96, 8.41, 6.79], "O53": [3.22, 9.2, 2.4], "O54": [8.24, 1.85, 3.64], "O55": [3.39, 2.39, 7.51], "O56": [9.81, 0.73, 9.14], "O57": [9.09, 9.28, 0.43], "O58": [5.7, 8.5, 1.32], "O59": [8.51, 8.28, 8.72], "O60": [3.24, 8.37, 10.4], "O61": [0.69, 3.5, 2.28], "O62": [7.19, 5.14, 10.3], "O63": [3.4, 7.29, 7.88], "O64": [0.7, 7.7, 10.39], "O65": [2.95, 3.34, 10.73], "O66": [8.33, 1.98, 6.3], "O67": [3.35, 9.64, 6.79], "O68": [8.52, 3.22, 8.68], "O69": [0.81, 8.07, 2.81], "O70": [9.85, 5.92, 7.98], "O71": [3.28, 3.71, 2.51], "O72": [7.43, 0.41, 7.87], "O73": [9.67, 6.57, 1.18], "O74": [8.33, 7.39, 6.39], "O75": [7.07, 5.76, 8.03], "O76": [0.75, 3.31, 8.11], "O77": [4.43, 4.73, 8.86], "O78": [4.77, 5.8, 0.14], "O79": [2.07, 4.93, 6.65], "O80": [6.86, 10.19, 10.44], "O81": [9.73, 9.74, 6.96], "O82": [2.08, 0.24, 9.22], "O83": [9.32, 6.28, 3.92], "O84": [8.41, 3.87, 1.92], "O85": [2.13, 5.55, 0.95], "O86": [8.74, 1.76, 0.73], "O87": [8.11, 8.49, 2.66], "O88": [1.13, 9.77, 0.95], "O89": [5.97, 3.09, 6.9], "O90": [7.7, 9.79, 5.05], "O91": [1.84, 5.76, 9.33], "O92": [1.09, 8.53, 7.98], "O93": [2.3, 2.68, 4.87], "O94": [6.9, 0.36, 2.12], "O95": [0.58, 2.12, 0.19], "O96": [2.08, 1.26, 2.37], "O97": [9.89, 4.59, 10.34], "O98": [0.5, 7.74, 5.73], "O99": [5.18, 9.02, 3.98], "O100": [2.96, 7.53, 5.2], "O101": [1.43, 1.04, 6.93], "O102": [5.89, 2.27, 9.2], "O103": [5.72, 7.63, 9.23], "O104": [1.58, 5.5, 3.81], "O105": [10.02, 0.15, 2.51], "O106": [4.37, 0.39, 0.47], "O107": [6.69, 6.85, 4.54], "O108": [6.06, 3.04, 1.57], "O109": [4.11, 6.49, 2.99], "S110": [4.82, 5.53, 5.99]}}, "gap_in_hse06_ev": 5.44, "gap_in_r2scan_ev": 4.34, "levels": [{"charges": "+2/+1", "above_valence_edge_in_hse06_ev": 1.69, "below_conduction_edge_in_hse06_ev": 3.75, "above_valence_edge_in_r2scan_ev": 0.61}, {"charges": "+1/0", "above_valence_edge_in_hse06_ev": 0.93, "below_conduction_edge_in_hse06_ev": 4.51, "above_valence_edge_in_r2scan_ev": 0.18}, {"charges": "0/−1", "above_valence_edge_in_hse06_ev": 5.43, "below_conduction_edge_in_hse06_ev": 0.0, "above_valence_edge_in_r2scan_ev": 4.51, "notes_on_hse06": ["Here a carrier lies mainly on the film's atoms beyond the defect's first neighbours at charge −1, in a trap that the film has anyway or that the defect made."]}, {"charges": "+2/0", "above_valence_edge_in_hse06_ev": 1.31, "below_conduction_edge_in_hse06_ev": 4.13, "above_valence_edge_in_r2scan_ev": 0.39}], "vertical_levels": [{"from_charge": "+2", "to_charge": "+1", "above_valence_edge_in_hse06_ev": 4.6, "below_conduction_edge_in_hse06_ev": 0.83}, {"from_charge": "+1", "to_charge": "0", "above_valence_edge_in_hse06_ev": 2.59, "below_conduction_edge_in_hse06_ev": 2.84}, {"from_charge": "0", "to_charge": "+1", "above_valence_edge_in_hse06_ev": -0.43, "below_conduction_edge_in_hse06_ev": 5.87, "notes_on_hse06": ["Here it lies within the valence band."]}], "u_by_charge_in_hse06_ev": {"+1": -0.76}, "states_in_hse06": [{"charge": "+2", "unpaired_electrons": 0, "carriers": "on or beside the defect", "lowest_of_the_charges_tried_at_fermi_levels": "below 1.31 eV", "formation_energy_in_r2scan_ev": 3.59, "correction_included_in_hse06_ev": 1.1, "bonds_of_the_added_S": "O at 1.70, Al at 2.25, Al at 2.28 Å", "new_bonds_between_anions": ["O77–S110 at 1.70 Å"], "other_minima": [{"uncorrected_energy_over_this_in_hse06_ev": 1.27, "unpaired_electrons": 2}], "unpaired_electrons_tried_in_either_method": [0, 2], "starts": {"HSE06": 2, "r²SCAN": 12}, "largest_force_ev_per_angstrom": 0.016, "relaxed_positions_of_atoms_that_moved_over_0.15_angstrom": {"Al6": [1.62, 2.72, 6.56], "Al10": [8.86, 2.86, 4.97], "Al14": [3.03, 5.08, 10.54], "Al25": [1.89, 9.03, 5.97], "Al34": [6.16, 3.97, 5.52], "Al41": [2.91, 6.42, 6.44], "Al43": [4.78, 3.01, 7.99], "O48": [7.86, 4.35, 5.29], "O50": [10.52, 3.31, 5.19], "O75": [7.21, 5.79, 8.1], "O77": [4.77, 4.81, 8.18], "O78": [4.7, 5.75, -0.11], "O79": [1.92, 5.03, 6.64], "O89": [6.01, 2.78, 6.73], "O107": [6.57, 6.74, 4.64], "S110": [4.99, 5.52, 6.65]}}, {"charge": "+1", "unpaired_electrons": 1, "carriers": "on or beside the defect", "formation_energy_in_r2scan_ev": 4.2, "correction_included_in_hse06_ev": 0.35, "bonds_of_the_added_S": "Al at 2.21, Al at 2.21 Å", "atoms_with_most_spin": [{"atom": "S110", "spin": 0.71}, {"atom": "O77", "spin": 0.12, "from_the_added_atom_angstrom": 2.7, "bonds": "Al at 1.74, Al at 1.78, Al at 1.98 Å"}], "unpaired_electrons_tried_in_either_method": [1], "starts": {"HSE06": 1, "r²SCAN": 12}, "largest_force_ev_per_angstrom": 0.039, "relaxed_positions_of_atoms_that_moved_over_0.15_angstrom": {"Al6": [1.64, 2.72, 6.57], "Al10": [8.84, 2.89, 4.96], "Al25": [1.87, 9.06, 5.96], "Al34": [6.13, 4.02, 5.53], "Al41": [2.91, 6.42, 6.42], "O48": [7.84, 4.39, 5.28], "O50": [10.49, 3.33, 5.16], "O63": [3.27, 7.39, 7.87], "O79": [1.88, 5.05, 6.61], "O100": [2.86, 7.64, 5.12], "S110": [5.01, 5.72, 6.38]}}, {"charge": "0", "unpaired_electrons": 0, "lowest_of_the_charges_tried_at_fermi_levels": "above 1.31 eV and below 5.43 eV", "formation_energy_in_r2scan_ev": 4.38, "bonds_of_the_added_S": "Al at 2.16, Al at 2.17, Al at 2.45 Å", "unpaired_electrons_tried_in_either_method": [0], "starts": {"HSE06": 1, "r²SCAN": 9}, "largest_force_ev_per_angstrom": 0.031, "relaxed_positions_of_atoms_that_moved_over_0.15_angstrom": {"Al6": [1.64, 2.71, 6.57], "Al12": [8.44, 6.78, 2.62], "Al23": [0.7, 7.01, 4.25], "Al25": [1.87, 9.09, 5.93], "Al34": [6.15, 4.07, 5.56], "Al38": [0.51, 5.82, 0.28], "Al41": [2.97, 6.39, 6.42], "O45": [5.68, 4.06, 3.86], "O46": [1.92, 10.17, 4.52], "O48": [7.88, 4.42, 5.32], "O50": [10.5, 3.31, 5.18], "O63": [3.27, 7.39, 7.87], "O64": [0.69, 7.64, 10.53], "O79": [1.87, 5.07, 6.62], "O83": [9.47, 6.28, 4.01], "O92": [0.96, 8.54, 8.2], "O98": [0.5, 7.86, 5.83], "O100": [2.75, 7.63, 5.06], "O107": [6.99, 6.92, 4.37], "S110": [5.0, 5.88, 5.89]}}, {"charge": "−1", "unpaired_electrons": 1, "carriers": "some trapped elsewhere in the film", "lowest_of_the_charges_tried_at_fermi_levels": "above 5.43 eV", "formation_energy_in_r2scan_ev": 8.89, "correction_included_in_hse06_ev": 0.08, "bonds_of_the_added_S": "Al at 2.14, Al at 2.25, Al at 2.53 Å", "atoms_with_most_spin": [{"atom": "Al34", "spin": 0.45, "from_the_added_atom_angstrom": 2.3, "bonds": "O at 1.76, O at 1.85, O at 1.87, S at 2.25 Å"}, {"atom": "Al33", "spin": 0.11, "from_the_added_atom_angstrom": 4.1, "bonds": "O at 1.77, O at 1.77, O at 1.78, O at 1.78 Å"}], "other_minima": [{"uncorrected_energy_over_this_in_hse06_ev": 0.28, "unpaired_electrons": 1}], "unpaired_electrons_tried_in_either_method": [1], "starts": {"HSE06": 3, "r²SCAN": 13}, "largest_force_ev_per_angstrom": 0.031, "relaxed_positions_of_atoms_that_moved_over_0.15_angstrom": {"Al5": [5.73, 6.07, 3.43], "Al25": [1.88, 9.01, 5.94], "Al34": [6.03, 3.78, 5.27], "Al41": [3.05, 6.32, 6.41], "O45": [5.73, 4.32, 3.51], "O48": [7.79, 4.36, 5.19], "O50": [10.46, 3.38, 5.17], "O79": [1.9, 5.02, 6.64], "O92": [0.99, 8.53, 8.12], "O100": [2.78, 7.6, 5.1], "O107": [6.95, 6.99, 4.35], "O108": [6.08, 2.92, 1.48], "S110": [5.01, 5.71, 5.83]}}]}